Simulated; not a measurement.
{"formula": "Hf3ZrO8", "space_group": "P-1", "property": "point defect", "of": {"defect": "Zr on Hf's site", "site": ["Hf", "2i", 0.2232, 0.2082, 0.4791]}, "method": {"name": "r²SCAN supercell at one k-point, searched from several starting structures in PBEsol, corrected for its size, and set against HSE06's band edges", "program": "VASP 6.6.1, with our DFT code for the band edges and the permittivity, and pydefect 0.10.1 for the correction", "known_error": "This sort of defect wasn't checked systematically, but donors' levels deeper than 0.1 eV were 0.4 eV from measured ones on average, and anion vacancies' 0.6 eV; formation energies were 0.5 eV off for Schottky and Frenkel pairs, nearly all in halides, and a like calculation of neutral oxygen vacancies was 0.8 eV off."}, "notes": ["Where Zr has a partly filled d or f shell, its levels are less sure, since r²SCAN misplaces such a shell.", "O₂ is taken as no richer than at 1000 K and 1 bar, and all else is at 0 K.", "The remaining notes are on the crystal's structure and ground state.", "The gap in r²SCAN is typically 20 to 30% too narrow, by our tests."], "caution": "Some of these results are doubtful; see the notes after them.", "structure": {"cell": {"a": 5.124, "b": 5.304, "c": 10.385, "alpha": 89.94, "beta": 89.92, "gamma": 80.54}, "sites": [["Hf", "2i", 0.2232, 0.2082, 0.4791], ["Hf", "2i", 0.2236, 0.2084, 0.9794], ["Hf", "2i", 0.2244, 0.7089, 0.7712], ["Zr", "2i", 0.224, 0.7088, 0.2711], ["O", "2i", 0.0497, 0.9791, 0.1281], ["O", "2i", 0.0504, 0.4769, 0.1206], ["O", "2i", 0.0526, 0.9777, 0.6284], ["O", "2i", 0.0536, 0.4797, 0.6207], ["O", "2i", 0.4289, 0.3458, 0.8335], ["O", "2i", 0.4303, 0.342, 0.3333], ["O", "2i", 0.4306, 0.844, 0.4175], ["O", "2i", 0.4314, 0.8451, 0.9164]], "relaxed_in": "r²SCAN", "starting_structure": "an ordered model of a disordered alloy, made by putting other elements into a structure from the Materials Project or the Crystallography Open Database and relaxing it with the learned potential PET-OMat"}, "values": {"host_band_gap_eV": 5.51, "stable_charges": [0], "transition_levels": [], "formation_energy_with_fermi_level_at_valence_band_top_eV": {"0": 0.19, "-1": 5.81, "-2": 11.59}, "formation_energy_with_fermi_level_in_mid_gap_eV": 0.19, "growth_for_these_energies": {"favours_the_defect": "most", "chemical_potentials_from_elements_at_0_K_eV": {"Zr": -0.4, "Hf": -0.57}, "in_equilibrium_with": ["solid ZrO₂ from the Materials Project"]}}, "ground_state": {"method": "r²SCAN", "program": "our DFT code", "energy_above_hull_meV_per_atom": 0, "magnetic_order": "none"}, "notes_on_the_results": {"notes": ["Charges from +2 to −2 were calculated, in a supercell of 96 atoms whose images lie 10.6 Å apart. There, at one mean-value k-point, away from Γ, VASP relaxed 16 defect structures with PBEsol, and then, with r²SCAN, the best at each charge that the defect held. A relaxation stops, often at its first step in the second functional, once it is predicted to gain under 4 meV more in the first or 8 meV in the second, and that gain is counted. One that runs out of steps may have up to 50 meV left. The size correction (after Kumagai and Oba) uses a static permittivity of 15 to 21 by axis. Of three sites it is on the one that is lowest at a charge of 0, by 0.00 and 0.00 eV in PBEsol. Its other charges were started only there, and on another site its levels may differ.", "Aligned by the mean electrostatic potential, HSE06's valence-band top lies 0.69 eV below r²SCAN's, and its conduction-band bottom 0.42 eV above r²SCAN's, whose gap is 4.40 eV with the supercell's settings. These values leave out spin–orbit coupling, which hardly changes the ground state's gap. Unless it is said below, a deep level stays put while those edges move, so its depth changes by that edge's shift.", "No negative state was found to be stable in the gap (though the crossing (0/−1) lies only 0.10 eV inside the conduction band).", "At a charge of 0, it has 7 O at 2.05 to 2.27 Å, where Hf had 7 O at 2.04 to 2.25 Å. At a charge of +1 the defect has the localised hole. 51% of its orbital is on one O, with 24% in all on three more O nearby. The first O's bond to Hf, of 2.05 Å, lengthens by 0.05 Å, and its 2 bonds to Zr, of 2.05 to 2.15 Å, lengthen by 0.09 Å.", "At a charge of +2 it or the atoms near it can rearrange, but the best such structure that was found misses being stable by 0.03 eV where it comes nearest: it has 7 O at 2.07 to 2.19 Å, where Hf had 7 O at 2.04 to 2.25 Å, and 2 O atoms have moved 0.7 Å off their sites.", "The following capture's numbers are only for information, and aren't settled, since the energy of one of its two charges isn't. At a charge of +1 the defect can capture an electron from the conduction-band bottom, which frees 5.16 eV. The atoms then move, by 1.9 amu^½ Å in mass-weighted distance, and give 0.71 eV to phonons, so the emission peaks at 4.45 eV. Of that relaxation, 0.27 eV is the correction for the cell's size, mostly for the ions' polarisation beyond it. The motion and its forces are only those within the cell. By the forces that set off that motion, the phonons' mean energy is 55 meV, and so the Huang–Rhys factor is 13. That makes the band 0.47 eV wide at half its height in the cold, and 0.53 eV at 300 K. The two states' parabolas cross 6.9 eV up, which is the classical barrier to capture without light. Any error in HSE06's gap passes into these energies.", "A hole traps itself beside it by 0.35 eV, and in the perfect crystal by 0.39 eV, so the defect hardly binds it, and the energy and levels at a charge of +1 aren't counted.", "These numbers aren't settled, and are only for information. With the Fermi level at the valence-band top, the formation energy came out at −0.13 eV at a charge of +2 and −0.16 eV at +1. A localised carrier's energy is from an orbital of the distorted cell without it, and moves with its band edge from r²SCAN to HSE06. Counted from the valence-band top, the runs put the level (+1/0) at 0.35 eV.", "At a charge of −1 and −2, where it isn't stable, the last carriers may be the band's own, which only so small a cell holds near the defect. An electron that might trap itself beside it wasn't sought. Only the nearest neighbours are listed, so longer bonds may be left out. HSE06 often makes so wide a gap too narrow, by a few tenths of an eV or, in the widest, by over 2 eV, so levels may lie further from one edge or both than is given, and one just inside the true gap may be missed. The edges' error also passes into the formation energies of charged states, and of those with a shallow or localised carrier."]}, "run_times": {"this_property": ["Our DFT code, r²SCAN single point (24 atoms, 40 k-points): 18 s on 4 vCPUs (AMD EPYC).", "Our DFT code, HSE06 single point with band energies (24 atoms, 18 k-points, bands at 2 k-points): 1.8 min on 16 vCPUs (AMD EPYC).", "Our DFT code, r²SCAN single point with band energies (24 atoms, 72 k-points, bands at 4 k-points): 12 s on 16 vCPUs (AMD EPYC).", "Our DFT code, r²SCAN DFPT Γ-point phonons, permittivity and Born charges with their ground state (24 atoms, 40 k-points, further k-points of its own for the field's response): 94 s on 16 vCPUs (AMD EPYC).", "pydefect, finite-size charge corrections, 22 runs: 2 to 7 s each on 4 vCPUs (AMD EPYC), summing to 75 s.", "Its runs, timed or not, include those on the perfect crystal, and any on an element, but not those behind its hull of competing phases."]}}